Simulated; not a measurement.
{"formula": "ErMn2O5", "space_group": "Pbam", "property": "lattice thermal conductivity", "of": {"temperature_K": 600}, "method": {"name": "the phonons' Boltzmann equation with three-phonon, four-phonon and isotope scattering but none by spins, and wave-like tunnelling between branches, on forces from r²SCAN+U", "program": "Our DFT code, phono3py 4.13 and FourPhonon 1.3, with our own scripts for the force constants", "known_error": "In our test of r²SCAN near 300 K on 44 crystals that are bonded in three dimensions, it lay typically 13% above single crystals' measured values and 50% above polycrystals', and one in ten was off by a factor of 2. None of those was a metal or a magnet, or held hydrogen."}, "notes": ["The conductivity is a mean over directions, for the perfect lattice as it is at 0 K, whether or not that survives to this temperature.", "The force constants were fitted to the forces in 22 randomly displaced supercells, with Born charges found by perturbation theory in our DFT code with PBEsol+U, on the crystal as relaxed in that, with a U of 3.9 eV on Mn.", "The strongest bonds set the cubic forces' share, which says little of a loosely held atom.", "The carriers' medians are weighted by the heat that each mode carries, and that of the free path needn't be the product of the other two. These medians follow whichever modes still carry the heat, so more scattering can raise them.", "Branches are counted from the lowest at each wavevector.", "The phonons' mesh has 175 wavevectors, and a listed mode's share of the heat is that of all its equivalent wavevectors together. The modes nearest Γ also stand for the longer waves that the mesh misses, so their shares, and those of the lowest frequencies, depend on the mesh.", "Tunnelling between branches is in the conductivity, and is left out of the shares of the heat and of the medians.", "The 4f levels of Er, which scatter phonons and hold heat in a real crystal, are left out.", "An element's sites are numbered in the order in which the structure lists them.", "The heat capacity and the diffusivity too are the vibrations' alone.", "Wavevectors q are in the reciprocal axes of the conventional cell.", "Our tests of these vibrations against measurement had no crystal with a partly filled 4f shell in the core.", "The remaining notes are on the crystal's structure and ground state.", "Er is calculated as trivalent, with its 4f electrons held in the core, so their moment and levels are left out. Its PAW file is pslibrary's, regenerated with an added f projector that was set by agreement with VASP.", "In our tests on oxides, the gap in r²SCAN with a U missed measured ones by 0.5 eV on average, and was about as often too wide as too narrow.", "r²SCAN+U can choose the wrong magnetic order, or give one to a crystal that really has none."], "values": {"conductivity_W_per_m_K": 4.4, "conductivity_by_axis_W_per_m_K": {"a": 3.4, "b": 4.6, "c": 5.2}, "isotopically_pure_conductivity_W_per_m_K": 4.4, "conductivity_in_100_nm_grains_W_per_m_K": 3.2, "conductivity_by_axis_within_one_100_nm_grain_W_per_m_K": {"a": 2.4, "b": 3.5, "c": 3.9}, "frequency_below_which_heat_is_carried_in_100_nm_grains_cm-1": {"50%": 77, "90%": 312}, "percent_of_heat_by_the_lowest_three_branches_in_100_nm_grains": 64, "lattice_thermal_diffusivity_mm2_per_s": 1.2, "isochoric_heat_capacity_MJ_per_m3_K": 3.54, "heat_carriers": {"median_free_path_nm": 33, "median_speed_km_per_s": 3.3, "median_lifetime_ps": 7.7, "percent_of_heat_capacity_that_carries_half_the_heat": 0.4}, "frequency_below_which_heat_is_carried_cm-1": {"50%": 64, "90%": 240}, "percent_of_heat_by_frequency_cm-1": {"0 to 50": 32, "50 to 100": 44, "100 to 150": 7, "150 to 200": 5, "200 to 250": 2, "250 to 300": 2, "300 to 350": 1, "350 to 400": 1, "400 to 450": 1, "over 450": 4}, "percent_of_heat_by_branch": {"1": 25, "2": 24, "3": 26, "4": 2, "5": 1, "6": 0, "7 to 96": 22}, "modes_that_carry_the_most_heat": [{"branch": 3, "at": "q = (0, 0, 1/7)", "equivalent_wavevectors": 2, "frequency_cm-1": 60, "speed_km_per_s": 6.8, "lifetime_ps": 20, "percent_of_heat": 6.0}, {"branch": 3, "at": "q = (0, 1/5, 0)", "equivalent_wavevectors": 2, "frequency_cm-1": 57, "speed_km_per_s": 6.9, "lifetime_ps": 13, "percent_of_heat": 3.8}, {"branch": 3, "at": "q = (1/5, 1/5, 0)", "equivalent_wavevectors": 4, "frequency_cm-1": 74, "speed_km_per_s": 5.7, "lifetime_ps": 9.7, "percent_of_heat": 3.7}, {"branch": 2, "at": "q = (1/5, 0, 0)", "equivalent_wavevectors": 2, "frequency_cm-1": 34, "speed_km_per_s": 3.5, "lifetime_ps": 36, "percent_of_heat": 3.3}, {"branch": 1, "at": "q = (0, 0, 1/7)", "equivalent_wavevectors": 2, "frequency_cm-1": 30, "speed_km_per_s": 3.6, "lifetime_ps": 38, "percent_of_heat": 3.1}, {"branch": 3, "at": "q = (1/5, 0, 0)", "equivalent_wavevectors": 2, "frequency_cm-1": 50, "speed_km_per_s": 5.2, "lifetime_ps": 15, "percent_of_heat": 3.1}, {"branch": 2, "at": "q = (0, 1/5, 1/7)", "equivalent_wavevectors": 4, "frequency_cm-1": 48, "speed_km_per_s": 4.0, "lifetime_ps": 17, "percent_of_heat": 3.0}, {"branch": 2, "at": "q = (1/5, 1/5, 1/7)", "equivalent_wavevectors": 8, "frequency_cm-1": 57, "speed_km_per_s": 3.6, "lifetime_ps": 11, "percent_of_heat": 2.8}], "heat_capacity_weighted_anharmonic_linewidth_percent_of_frequency": 2.7, "cubic_forces_at_classical_thermal_displacements_percent_of_harmonic": 19, "four_phonon_percent_of_heat_carrying_phonons_scattering": 8, "tunnelling_percent_of_conductivity": 14}, "structure": {"cell": {"a": 7.182, "b": 8.44, "c": 5.674}, "sites": [["Er", "4g", 0.1361, 0.3291, 0], ["Mn", "4e", 0, 0, 0.2538], ["Mn", "4h", 0.0862, 0.6514, 0.5], ["O", "4f", 0, 0.5, 0.2692], ["O", "4g", 0.1642, 0.0573, 0], ["O", "4h", 0.1509, 0.0693, 0.5], ["O", "8i", 0.1078, 0.7939, 0.2405]], "relaxed_in": "r²SCAN+U (U = 1.7 eV on Mn)", "starting_structure": "a measured one from the Crystallography Open Database"}, "ground_state": {"method": "r²SCAN+U", "program": "our DFT code", "energy_above_hull_meV_per_atom": 0, "magnetic_order_without_4f_moments": "antiferromagnetic"}, "notes_on_the_results": {"notes": ["The forces are those of the antiferromagnetic state that was calculated, at 0 K. Its spins or orbitals then have less symmetry than the crystal, so the fit averages the force constants over their domains, and misses the harmonic forces by 0.4%. Heat that the spins carry is left out, and so is their scattering of phonons. That scattering would lower the lattice's part, above all where the spins are disordered. In our test at 300 K, MnF₂, MnO and MnTe, and NiO and Fe₂O₃ with a U, came out at 0.7 to 1.4 times their measured conductivities, but Cr₂O₃ at 3.4 times.", "The conductivity would be 7% higher without four-phonon scattering, and unchanged in the relaxation-time approximation.", "Our own correction for the longest sound waves, which phono3py's mesh samples poorly, gives 17% of the conductivity.", "The grains' walls are taken to scatter every phonon. The conductivity in grains includes 0.61 W/(m K) of tunnelling, which was calculated again with the walls' scattering added to the modes' widths. The values by axis within one grain include tunnelling.", "Tunnelling isn't calculated again for the mean values without four-phonon scattering and with one isotope of each element, but is held at 0.61 W/(m K).", "By the fitted force constants, the lowest optical mode at Γ is 96 cm⁻¹, moving the atoms mostly along a, with 57% of its kinetic energy on Er, 21% on O and 21% on Mn (16% on Mn1); and the lowest mode of the waves that double the cell, at q = (0, 1/2, 0), is 63 cm⁻¹, moving the atoms mostly along a, with 57% of its kinetic energy on Er, 24% on Mn (13% on Mn1 and 11% on Mn2) and 19% on O. A mode can be low because its atoms are heavy, so these shares needn't show which atom is held most loosely.", "A separate calculation of its harmonic spectrum, by frozen waves, found no imaginary mode at its own wavevectors."]}, "run_times": {"this_property": ["Drawing of randomly displaced supercells: 5 s on 4 vCPUs (AMD EPYC).", "Our DFT code, r²SCAN+U single point, 26 runs (spin-polarised): from 99 s (192 atoms, 3 k-points) to 21 min (320 atoms, 8 k-points) on 16 vCPUs, summing to 2.5 h.", "Our DFT code, PBEsol+U single point, 2 runs (64 atoms, 12 k-points, spin-polarised): 3.4 to 4.4 min each on 4 vCPUs (Intel Xeon).", "Our DFT code, PBEsol+U single point (64 atoms, 64 k-points, spin-polarised): 2.3 min on 16 vCPUs (Intel Xeon).", "Our DFT code, PBEsol+U search for the lowest filling of the orbitals (64 atoms, 6 k-points, spin-polarised, light settings): 75 s on 4 vCPUs (Intel Xeon).", "Our DFT code, PBEsol+U relaxation (64 atoms, 12 k-points, spin-polarised, 6 steps): 4.5 min on 16 vCPUs (AMD EPYC).", "Our DFT code, PBEsol+U single point with band energies, 3 runs (64 atoms, 64 k-points, spin-polarised): from 5.4 min (bands at 31 k-points) to 8.2 min (bands at 20 k-points) on 16 vCPUs, summing to 20 min.", "Our DFT code, PBEsol+U DFPT permittivity and Born charges with their ground state (64 atoms, 24 k-points, 96-point k-mesh for the field's response in a reduced basis, spin-polarised): 41 min on 32 vCPUs (Intel Xeon).", "phono3py and FourPhonon, phonon Boltzmann transport with three-phonon scattering and randomly sampled four-phonon processes, after a fit of force constants to given forces (32 atoms, 175 three-phonon q-points): 6.9 min on 16 vCPUs (AMD EPYC).", "Together these used 71 vCPU-hours."]}}